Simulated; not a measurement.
{"material": "amorphous Hf₂Si₂O₅N₂", "defect": "F in place of O", "method": "These results are calculated by density functional theory, in the hybrid HSE06 unless a key names another functional. The film is modelled by 6 periodic cells, with no surface, which were chosen from 12 for a low energy, a wide gap and few dangling bonds. First the learned potential PET-MAD-S 1.6 quenched them from the melt at about 70 K/ps, with springs to keep hot anions from pairing. r²SCAN then aged each by keeping whichever of over 100 local disturbances lowered it, and r²SCAN+rVV10 relaxed it to zero stress. Plain r²SCAN then relaxed its atoms once more. Each site is a random O atom of a cell. The film only relaxes about the defect, and isn't melted or annealed with it, so an impurity that was there during growth may be bonded otherwise. Our plane-wave PAW DFT code relaxed each charge at fixed volume and spin, first in r²SCAN (500 eV) from distorted starts and from the neighbouring charges' structures, and then in HSE06 (450 eV) from the best of those, at Γ. Spin–orbit coupling and zero-point motion are left out. Charged cells have Kumagai and Oba's correction, and vertical levels that of Gake et al., both in our own code, with the film's dielectric constants from perturbation theory in r²SCAN, at Γ in one to three of its cells.", "known_error": "In our tests, mostly on vacancies, H and main-group guests in oxides and nitrides, a site's thermodynamic level in HSE06 moved by 0.05 eV in VASP at the same structures (root mean square), by 0.2 in a cell four times as large, and by 0.2 with 60% more starts, which moved a mean of six sites by 0.1. Most hardly moved, and a few by 1 eV or more. Those starts moved HSE06's vertical levels by 0.4 eV, and formation energies in both HSE06 and r²SCAN by 0.2, apart from two sites in Si₃N₄. Where we compared them, HSE06's gaps of such cells lay from about 1.5 eV under measured ones (SiO₂ and AlN) to about 1 over (Nb₂O₅), so whether a level near an edge is in a real film's gap isn't settled.", "check_against_measurements": "We found no measured level of an identified defect in an amorphous nitride. In HSE06, eleven vertical levels in amorphous oxides were 0.9 eV from measured absorption, photoemission and detrapping energies (root mean square), which misses our bar of 0.6, though an absorption also has the attraction that these leave out. The error in a change was 1.2 eV, against 2.1 for predicting none. HSE06's thermodynamic levels in two silicate glasses failed against redox potentials in melts: under 80% of pairs were in order, and changes were worse than predicting none. A melt compensates each charge and these cells don't, and the errors follow the defect's charge, by about 1 eV for each unit.", "definitions": "A level is the Fermi level at which two relaxed charges are equal in energy, whatever barrier lies between them. A vertical level keeps the atoms of its first charge, and has no attraction between electron and hole. Each method's edges are its own highest filled and lowest empty levels of the same cell with nothing added. They can be tail states, and they and the film's own traps can lie on the miscoordinated atoms that a fast quench leaves. U is the level at which a charge gains an electron less that at which it loses one. It is given only at sites where every carrier is on or beside the defect, so its mean needn't be the difference of the mean levels. A carrier counts as spread if under about half of it lies in a sphere of 15 atoms' volume. So small a cell can't hold a shallow, hydrogen-like state. A state with no unpaired electron is spin-restricted. Each method has its own state of each charge, which is the lowest that it found, except that one with a spread carrier has to be 0.7 eV lower to count, and one with a carrier trapped elsewhere 0.5 eV. Charges that weren't tried can be lower, as the film itself can trap further carriers. A bond is any contact within 0.45 Å of the covalent radii's sum that no third atom bridges at over 80°. Formation energies have the Fermi level at the method's own valence edge, and exchange atoms with F₂ molecules and O₂ molecules. They leave out what the glass itself gained, where undoing the defect shows a gain. An atom's spin or share is that in its Voronoi cell.", "charges_tried": ["+1", "0", "−1"], "site": "3 of 6", "place_angstrom": [6.12, 5.7, 8.39], "bonds_of_the_O_that_was_there_in_r2scan": "Si at 1.66, Hf at 2.20, Hf at 2.54, Hf at 2.61 Å", "the_host_cells_atoms_by_number_of_bonds_in_r2scan": {"Hf": {"5": 3, "6": 10, "7": 6, "8": 1}, "N": {"3": 8, "4": 12}, "O": {"2": 19, "3": 29, "4": 2}, "Si": {"4": 20}}, "structure_before_relaxing_made_from_the_r2scan_host": {"lattice_angstrom": [[11.173, -0.176, -0.069], [-0.179, 10.905, -0.076], [-0.07, -0.076, 11.481]], "positions_angstrom": {"Hf1": [9.82, 8.28, 0.69], "Hf2": [6.39, 10.63, 3.7], "Hf3": [3.21, 0.43, 2.74], "Hf4": [1.34, 8.07, 3.59], "Hf5": [1.79, 8.19, 10.33], "Hf6": [5.56, 7.29, 6.98], "Hf7": [5.02, 3.92, 2.46], "Hf8": [0.6, 6.17, 7.95], "Hf9": [10.5, 5.46, 2.31], "Hf10": [8.42, 5.91, 7.16], "Hf11": [3.77, 10.14, 5.66], "Hf12": [1.84, 3.45, 2.27], "Hf13": [9.34, 8.34, 8.86], "Hf14": [0.58, 10.73, 4.97], "Hf15": [7.4, 6.37, 3.82], "Hf16": [4.96, 10.08, 8.61], "Hf17": [9.96, 3.58, 8.81], "Hf18": [3.8, 6.68, 1.12], "Hf19": [6.39, 7.44, 10.22], "Hf20": [0.14, 4.32, 5.33], "N21": [3.0, 10.17, 9.88], "N22": [1.26, 10.11, 2.89], "N23": [10.41, 0.23, 6.31], "N24": [4.33, 10.01, 3.67], "N25": [6.77, 5.69, 5.77], "N26": [5.77, 7.52, 0.62], "N27": [3.21, 7.57, 2.92], "N28": [-0.15, 3.75, 3.24], "N29": [8.05, 8.77, 10.76], "N30": [10.16, 4.67, 6.95], "N31": [0.41, 4.94, 9.56], "N32": [5.6, 9.84, 10.6], "N33": [5.9, 3.23, 7.0], "N34": [0.13, 6.4, 4.53], "N35": [2.65, 0.86, 4.87], "N36": [6.21, 8.26, 3.45], "N37": [6.58, 3.26, 1.05], "N38": [10.32, 7.41, 7.2], "N39": [2.17, 6.42, 11.23], "N40": [5.38, 3.5, 9.83], "O41": [4.33, 7.89, 5.35], "O42": [5.39, 3.59, 4.41], "O43": [4.85, 5.0, 0.46], "O44": [5.8, 5.7, 2.91], "O45": [6.05, 0.85, 8.27], "O46": [3.55, 0.02, 7.58], "O47": [10.53, 1.79, 8.65], "O48": [4.35, 5.33, 6.32], "O49": [3.27, 4.53, 8.61], "O50": [7.12, 5.39, 10.91], "O51": [9.33, 2.32, 4.76], "O52": [8.28, 7.71, 2.04], "O53": [7.72, 0.86, 0.13], "O54": [3.26, 2.95, 6.56], "O55": [5.73, 0.74, 5.55], "O56": [3.17, 4.92, 2.18], "O57": [9.19, 3.77, 10.67], "O58": [1.89, 7.54, 8.53], "O59": [3.61, 2.39, 2.49], "O60": [2.57, 3.73, 10.94], "O61": [8.31, -0.14, 4.65], "O62": [9.6, 10.22, 8.66], "O63": [3.36, 8.66, 0.29], "O64": [2.17, 3.65, 4.31], "O65": [8.97, 2.17, 2.0], "O66": [6.62, 1.28, 2.65], "O67": [8.96, 6.23, 9.4], "O68": [0.69, 4.64, 0.92], "O69": [8.75, 5.17, 3.04], "O70": [10.76, 0.79, 3.36], "O71": [9.62, 6.13, 0.47], "O72": [10.89, 8.16, 10.39], "O73": [1.35, 1.44, 1.63], "O74": [0.79, 2.49, 5.97], "O75": [1.96, 9.22, 5.37], "O76": [1.73, 5.15, 6.59], "O77": [4.94, 7.91, 8.85], "O78": [7.99, 1.48, 6.75], "O79": [5.44, 9.36, 6.83], "O80": [8.77, 7.02, 5.28], "O81": [7.54, 7.78, 7.85], "O82": [10.33, 10.18, 1.06], "O83": [6.92, 9.84, 1.54], "O84": [10.72, 8.76, 4.64], "O85": [3.07, 1.92, 9.27], "O86": [7.95, 4.03, 8.35], "O87": [1.12, 0.15, 8.35], "O88": [0.06, 7.61, 2.02], "O89": [4.17, 0.23, 1.01], "Si90": [2.61, 0.43, 8.86], "Si91": [5.66, 4.38, 5.75], "Si92": [6.31, 4.06, 8.46], "Si93": [2.3, 2.42, 5.38], "Si94": [6.02, 4.16, 11.29], "Si95": [10.72, 0.36, 7.96], "Si96": [0.38, 0.22, 2.14], "Si97": [9.03, 0.92, 5.64], "Si98": [1.39, 4.95, 10.96], "Si99": [10.34, 7.39, 5.42], "Si100": [8.78, 5.3, 10.76], "Si101": [3.14, 4.48, 7.02], "Si102": [9.96, 2.28, 3.25], "Si103": [7.15, 10.2, -0.09], "Si104": [4.07, 10.05, -0.21], "Si105": [6.72, 8.21, 1.81], "Si106": [4.5, 8.25, 3.76], "Si107": [7.47, 1.9, 1.4], "Si108": [3.61, 3.38, 9.73], "Si109": [6.37, 1.56, 6.84], "F110": [6.12, 5.7, 8.39]}}, "gap_in_hse06_ev": 4.3, "gap_in_r2scan_ev": 3.34, "levels": [{"charges": "+1/0", "above_valence_edge_in_hse06_ev": 3.51, "below_conduction_edge_in_hse06_ev": 0.79, "above_valence_edge_in_r2scan_ev": 2.81, "notes_on_hse06": ["Here the spin changes on the atoms beside the F, and hardly on the F itself."]}, {"charges": "0/−1", "above_valence_edge_in_hse06_ev": 3.55, "below_conduction_edge_in_hse06_ev": 0.76, "above_valence_edge_in_r2scan_ev": 2.82, "notes_on_hse06": ["Here the spin changes on the atoms beside the F, and hardly on the F itself."]}], "vertical_levels": [{"from_charge": "0", "to_charge": "+1", "above_valence_edge_in_hse06_ev": 2.52, "below_conduction_edge_in_hse06_ev": 1.78}], "u_by_charge_in_hse06_ev": {"0": 0.04}, "states_in_hse06": [{"charge": "+1", "unpaired_electrons": 0, "lowest_of_the_charges_tried_at_fermi_levels": "below 3.51 eV", "formation_energy_in_hse06_ev": -2.32, "formation_energy_in_r2scan_ev": -1.67, "correction_included_in_hse06_ev": 0.14, "bonds_of_the_added_F": "Si at 1.69, Hf at 2.36 Å", "unpaired_electrons_tried_in_either_method": [0], "starts": {"HSE06": 1, "r²SCAN": 7}, "largest_force_ev_per_angstrom": 0.02, "relaxed_positions_of_atoms_that_moved_over_0.15_angstrom": {"Hf19": [6.34, 7.6, 10.33], "O67": [9.13, 6.16, 9.37], "O81": [7.48, 7.57, 7.98], "Si92": [6.28, 3.88, 8.47], "F110": [5.82, 5.5, 8.4]}}, {"charge": "0", "unpaired_electrons": 1, "carriers": "on or beside the defect", "lowest_of_the_charges_tried_at_fermi_levels": "above 3.51 eV and below 3.55 eV", "formation_energy_in_hse06_ev": 1.19, "formation_energy_in_r2scan_ev": 1.15, "bonds_of_the_added_F": "Si at 1.68, Hf at 2.37 Å", "atoms_with_most_spin": [{"atom": "Hf6", "spin": 0.63, "from_the_added_atom_angstrom": 2.4, "bonds": "O at 2.05, O at 2.07, O at 2.17, F at 2.37, N at 2.38, O at 2.38, O at 2.57 Å"}], "unpaired_electrons_tried_in_either_method": [1], "starts": {"HSE06": 1, "r²SCAN": 13}, "largest_force_ev_per_angstrom": 0.039, "relaxed_positions_of_atoms_that_moved_over_0.15_angstrom": {"Hf6": [5.4, 7.25, 6.85], "Hf19": [6.39, 7.62, 10.27], "N31": [0.47, 4.8, 9.55], "O48": [4.33, 5.21, 6.23], "O50": [7.13, 5.45, 10.76], "O67": [9.28, 6.08, 9.38], "O81": [7.56, 7.51, 8.22], "Si92": [6.28, 3.87, 8.45], "F110": [5.79, 5.47, 8.36]}}, {"charge": "−1", "unpaired_electrons": 0, "carriers": "on or beside the defect", "lowest_of_the_charges_tried_at_fermi_levels": "above 3.55 eV", "formation_energy_in_hse06_ev": 4.74, "formation_energy_in_r2scan_ev": 3.97, "correction_included_in_hse06_ev": 0.18, "bonds_of_the_added_F": "Si at 1.71, Hf at 2.38, Hf at 2.62 Å", "shortest_new_or_shortened_unbridged_contacts_between_the_films_cations": ["Si92–Si94 at 2.39 Å"], "other_minima": [{"uncorrected_energy_over_this_in_hse06_ev": 0.42, "unpaired_electrons": 2, "carriers": "some trapped elsewhere in the film"}], "unpaired_electrons_tried_in_either_method": [0, 2], "starts": {"HSE06": 2, "r²SCAN": 19}, "largest_force_ev_per_angstrom": 0.022, "relaxed_positions_of_atoms_that_moved_over_0.15_angstrom": {"Hf2": [6.34, 10.78, 3.65], "Hf7": [5.22, 3.69, 2.57], "Hf10": [8.63, 5.95, 7.0], "Hf13": [9.19, 8.33, 8.96], "Hf19": [6.12, 7.21, 10.47], "Hf20": [0.34, 4.41, 5.29], "N26": [5.71, 7.62, 0.88], "N30": [10.31, 4.62, 6.85], "N33": [5.99, 3.19, 7.21], "N37": [6.56, 3.42, 0.88], "N40": [4.6, 2.57, 10.54], "O42": [5.47, 3.57, 4.58], "O43": [5.13, 5.44, -0.44], "O44": [5.82, 5.56, 2.86], "O48": [4.4, 5.29, 6.57], "O49": [3.21, 4.24, 8.82], "O50": [7.55, 5.94, 10.57], "O51": [9.2, 2.33, 4.67], "O56": [3.51, 4.71, 1.89], "O57": [9.23, 3.87, 10.53], "O60": [2.16, 3.54, 11.16], "O62": [9.4, 10.15, 8.46], "O64": [2.29, 3.71, 4.23], "O66": [6.54, 1.54, 2.62], "O67": [9.59, 6.2, 9.15], "O68": [0.65, 4.76, 1.05], "O71": [9.83, 6.22, 0.39], "O76": [1.81, 5.17, 6.73], "O80": [8.84, 6.99, 5.13], "O81": [7.53, 7.56, 7.89], "O85": [2.3, 1.8, 9.23], "O86": [8.12, 4.25, 8.18], "O87": [0.97, -0.18, 8.2], "Si90": [2.4, 0.27, 8.83], "Si91": [5.71, 4.35, 5.95], "Si92": [6.59, 3.93, 8.69], "Si94": [5.68, 3.77, 10.89], "Si95": [10.63, 0.26, 7.87], "Si100": [9.06, 5.46, 10.58], "Si101": [3.17, 4.41, 7.24], "Si105": [6.77, 8.3, 1.93], "Si107": [7.44, 2.05, 1.29], "Si108": [3.16, 3.0, 9.95], "F110": [5.96, 5.51, 8.48]}}]}